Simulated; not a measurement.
{"step": "Ta(CH3)3Cl2* + H* → Ta(CH3)2Cl2* + CH4*", "face": "ε-TaN(10-11)", "about": "Part of a network of reactions for the thermal atomic layer deposition of TaN on itself. The slab was cut from the crystal at rev-vdW-DF2's lattice (a = 5.210, c = 2.913 Å), and is 9.2 Å thick, with its lowest 58% of atoms held and N outermost. In rev-vdW-DF2 it had the lowest surface energy of 12 endings with the film's own formula, of 4 low-index faces that aren't polar, each in its smallest cell. In rev-vdW-DF2's tests of this slab with Cl, CO and an adatom, a finer k-mesh than the energies' moved an energy of adsorption by up to 0.02 eV (0.7%), a wider cell (where the site was the same) by 0.006 eV (0.3%), and more held layers by 0.03 eV (1.1%), where the percentages are of those energies' mean size. Vibrations are taken on a rigid slab, so by the reduced mass the stretch of a bond to one of its N, other than H's, can be a quarter or more too low. The film is taken to be this form of the crystal, though it may grow in another, or be amorphous.", "method": "Plane-wave PAW DFT in our DFT code. rev-vdW-DF2 made the structures and vibrations, from starts that learned potentials proposed, and r²SCAN+rVV10, optB88-vdW and RPBE are single points on those structures. optB88-vdW is close kin to rev-vdW-DF2, so their agreement shows little, and RPBE has no dispersion, so it binds large fragments too weakly. A star marks what is adsorbed. Each fragment is alone in its cell on a clean face, where a film that grows is crowded and rough. Energies are electronic, with no zero-point energy unless they say so. The slab is Ta48N48, with its lowest 56 atoms held, in a cell of 1.12 nm² by 27.5 Å, with a dipole correction. Its k-mesh is 2×2 shifted for structures and 3×3 shifted for energies, which are extrapolated from a Gaussian smearing of 0.2 eV. Each energy had a search for lower electronic states. rev-vdW-DF2's also tested for a magnet, and the other methods have spin only where it found one. Wavenumbers are with the slab held still, so by the reduced mass the stretch of a bond to one of its atoms is too low, by up to about half where that atom is much the lighter. Reactants and products are each at their lowest found, and apart, from runs that aren't among those timed here. For a metal complex that any cycle doses, a whole silane, H2, O2, O3 and N2O, that is only among the forms in which it lands from the gas. Atoms count as bonded within 1.22 times the sum of their covalent radii plus 0.1 Å, and hollows of different stacking aren't told apart.", "search": "The learned potential PET-MAD began 18 scans and 40 guesses with the bonds half made, and refined the lowest, which it also tried at 24 other places. Another learned potential climbed from 32 copies of the lowest tops. DFT tried 2 of the lowest paths, and a lower one may exist. Moves between sites and conformers are taken to be faster than the step. One calculator jumped between all these structures, which is the likely cause of any warning on its trajectory's energy.", "known_errors": ["Against 15 barriers of small molecules on Ru, Rh, Ir and NiAl, derived from measurements (three are those of functionals that match molecular beams, one of them RPBE), the mean absolute error was 0.41 eV (46% of the mean size) in rev-vdW-DF2, 0.50 (55%) in r²SCAN+rVV10, 0.35 (39%) in optB88-vdW and 0.16 (18%) in RPBE. On average rev-vdW-DF2 put the 7 from the gas 0.56 eV (77%) too low, the 5 splittings on the surface 0.29 eV (31%) too low and the 3 recombinations 0.28 eV (22%) too high. In rev-vdW-DF2, 29 differences between them of over 0.2 eV (0.87 on average) were 58% off, and 86% had the right sign. So rev-vdW-DF2 missed our pass mark (0.2 eV and 25%, with differences under 50% off and 85% right in sign). RPBE met it. Trends between faces are barely tested. No measured case had a halogen, a precursor or a large ligand, or was on Mo or a silicide.", "In all 26 whole reactions that were checked against tabulated enthalpies (of metal halides, carbonyls and RuO₄), all four methods put the way from the gaseous precursor to the film too far uphill, by a mean 1.6 to 1.9 eV a molecule (47% to 57% of the mean size). Their spread doesn't show this error, and how it's shared among the steps is unknown.", "A random 162 steps were searched again on PET-MAD alone, about three times as hard and from another seed. In rev-vdW-DF2 its top was over 0.1 eV lower (about 14% of a typical barrier) in 24, and that much higher in 11. Only 10 of the lower ones were converged saddles that lead to the products, and those were at most 0.5 eV lower.", "As a test of the program alone, VASP made r²SCAN+rVV10 single points on the same structures for 1099 steps of smaller fragments without spin. Its barriers differed from our DFT code's by a mean 0.004 eV (0.6% of their mean size), and by at most 0.03."], "outcome": "The top is a saddle that was converged on DFT's forces, with a negative curvature along its mode. DFT relaxations from its two sides gave the structures before and after it. Those could stop at 0.05 eV/Å, so either may be a shelf and no true minimum.", "reaction_energy_eV": {"rev-vdW-DF2": -0.3, "r²SCAN+rVV10": -0.3, "optB88-vdW": -0.22, "RPBE": -0.28, "range": "0.08 eV, 29% of their mean size (0.08 eV without RPBE)", "signs": "agree"}, "in_rev-vdW-DF2": {"apart": {"Ta(CH3)3Cl2*": "Ta to 1 N and 4 Ta; C to 1 Ta; H to 1 Ta; Cl to 1 Ta (×2)", "H*": "H to 2 Ta", "Ta(CH3)2Cl2*": "Ta to 2 N and 3 Ta; C to 1 Ta; H to 1 Ta; Cl to 1 Ta; Cl to 2 Ta", "CH4*": "C to 1 Ta; H to 1 Ta"}, "along_the_path": {"before": {"eV_against_the_top_on_the_structures_mesh": -0.15, "parting_Ta1–C10_Å": 2.21, "forming_C10–H16_Å": 2.22, "bonded": "Ta to 1 N and 4 Ta; C to 1 Ta; H to 1 Ta; Cl to 1 Ta (×2); H to 1 N and 1 Ta"}, "top": {"eV_against_the_top_on_the_structures_mesh": 0.0, "parting_Ta1–C10_Å": 2.34, "forming_C10–H16_Å": 1.51, "bonded": "Ta to 1 N and 4 Ta; C to 1 Ta; H to 1 Ta; Cl to 1 Ta (×2); H to 1 N"}, "after": {"parting_Ta1–C10_Å": 4.82, "forming_C10–H16_Å": 1.11, "bonded": "Ta to 1 N and 4 Ta; C to 1 Ta (×2); H to 1 Ta; Cl to 1 Ta (×2)"}}, "at_the_top": {"bonds_to_the_slab_Å": {"Ta1–N(s)": [2.26], "Ta1–Ta(s)": [2.99, 3.04, 3.38, 3.58], "C2–Ta(s)": [2.37], "H5–Ta(s)": [2.1], "Cl14–Ta(s)": [2.49], "Cl15–Ta(s)": [2.44], "H16–N(s)": [1.23]}, "own_bonds_Å": {"Ta1–C2": 2.26, "C2–H5": 1.15, "Ta1–C6": 2.26, "Ta1–C10": 2.34, "Ta1–Cl14": 2.52, "Ta1–Cl15": 2.64, "Ta1–H16": 2.0}, "bader_charge_e": -0.49, "bader_charges_e": {"Ta1": 1.69, "C2": -0.56, "C6": -0.37, "C10": -0.44, "Cl14": -0.59, "Cl15": -0.62}, "work_function_eV": {"clean": 4.28, "with_it": 4.49}, "d_band_centre_of_the_bonded_atoms_when_clean_eV": 0.9, "largest_move_of_a_slab_atom_Å": 0.21, "wavenumbers_cm-1": "969i 65 73 99 99 128 147 154 167 190 203 212 237 253 270 279 296 331 378 407 425 458 503 556 676 709 736 803 1007 1173 1184 1273 1289 1341 1370 1398 1407 1417 1620 2414 2824 2879 2922 2956 2993 3022 3037 3062"}}, "run_times": ["a search for a fragment's poses with the learned potential PET-MAD (111 atoms): 1,951 s on 16 vCPUs (AMD EPYC).", "a search for a step's saddles with the learned potential PET-MAD (112 atoms): 2,301 s on 16 vCPUs (AMD EPYC).", "rev-vdW-DF2 search for a saddle and its ends in our DFT code, with the learned potential PET-MAD choosing the steps, 2 runs (112 atoms): 2,077 to 2,624 s each on 16 vCPUs (AMD EPYC, Intel Xeon).", "rev-vdW-DF2 relaxation of a slab in our DFT code (96 atoms): 72 s on 16 vCPUs (AMD EPYC).", "rev-vdW-DF2 single point on a slab in our DFT code, with a search for lower electronic states, 2 runs (96 atoms): 88 to 674 s each on 16 vCPUs (AMD EPYC, Intel Xeon).", "r²SCAN+rVV10 single point on a slab in our DFT code, with a search for lower electronic states, 2 runs (96 to 112 atoms): 280 to 460 s each on 16 vCPUs (AMD EPYC, Intel Xeon).", "optB88-vdW single point on a slab in our DFT code, with a search for lower electronic states, 2 runs (96 to 112 atoms): 127 to 172 s each on 16 vCPUs (Intel Xeon).", "RPBE single point on a slab in our DFT code, with a search for lower electronic states, 2 runs (96 to 112 atoms): 103 to 324 s each on 16 vCPUs (Intel Xeon).", "searches for saddles and their ends with a learned potential, and not DFT (112 atoms): 40 s on one shared H100.", "a run of our DFT code that needed more memory (112 atoms): 2,105 s on 16 vCPUs (Intel Xeon).", "rev-vdW-DF2 single point on a slab in our DFT code, with a search for lower electronic states (112 atoms): 364 s on 32 vCPUs (AMD EPYC).", "rev-vdW-DF2 force constants of an adsorbate by finite differences in our DFT code, 3 runs (112 atoms): 930 to 1,845 s each on 16 vCPUs (AMD EPYC, Intel Xeon)."]}